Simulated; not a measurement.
{"material": "amorphous Si₅₅Al₂₇B₁₁Ti₇ oxide", "nominal_atomic_percent": {"Al": 9.61, "B": 3.91, "O": 64.41, "Si": 19.57, "Ti": 2.49}, "how_its_cells_were_made": "The learned potential PET-MAD-S 1.6 cooled 6 melts of about 101 atoms (starting temperature 4200 to 4500 K) at 120 K/ps, with its pressure corrected to DFT's, to 45% of their starting temperature, and then to 300 K in a few ps. VASP, in r²SCAN+rVV10 without spin, then relaxed each glass's atoms and volume at 0 K. Springs kept the hot anions from pairing. So fast a quench leaves more disorder than a real glass has, and the composition may really crystallise or unmix.", "cells": 6, "density": {"method": "The volume that VASP's r²SCAN+rVV10 gave after the learned potential's quench.", "known_error": "It was 4% from the measured density (root mean square) in 45 oxide glasses and dense films.", "caution": "Some of these results are doubtful; see the notes after them.", "g_per_cm3": 2.46, "notes_on_the_results": {"caution": ["In cell 6, 6.7% of the volume lies over 2.2 Å from any atom, where another cell of this glass has 1%. Such holes can put the density, the conductivity and the dielectric constants far under a dense film's."]}}, "thermal_conductivity": {"method": "Calculated by the harmonic theory of Allen and Feldman, in r²SCAN+rVV10 without spin, by our plane-wave PAW DFT code. That relaxed each cell's atoms again at its volume, to 0.003 eV/Å, and found its force constants by perturbation theory, at 500 eV and Γ. They were interpolated to 4×4×4 wavevectors, with the long-ranged forces of the Born charges. A mode's diffusivity sums its couplings to the others by the heat flux, and we gave that sum's delta function a Gaussian's standard deviation of 1.4 to 1.6 meV, which is four spacings of the lower half of the modes. The modes have Bose–Einstein statistics, and the structure is frozen at every temperature. Anharmonicity, the long free paths of sound waves, any electrons' heat and a film's interfaces are left out.", "known_error": "It usually reads low, and it failed its check on films. For about 55 bulk oxide glasses at room temperature, it gave a median 0.8 of the measured value, and 0.65 to 1.1 for eight in ten. About a quarter of those were measured as diffusivities, which we multiplied by our own heat capacities. For 19 oxide and nitride films the median was 0.8 too, but that range was 0.5 to 1.6, and it predicted the changes between one laboratory's films no better than assuming none. In–Zn and In–Ga–Zn oxides read 0.45 to 0.75, and no oxide of Hf or Zr could be checked. Other temperatures are nearly unchecked, and the cold values can be much lower still, as Si₃N₄'s was at 100 K.", "numerical_tests": "In tests on three to fourteen oxide cells each, other k-points, a higher cutoff or HSE06 moved the value at 300 K by under 2%. Twice the atoms moved Al₂O₃'s by 2%, and SiO₂'s by −1 ± 8%. VASP's force constants, with our own sum, agreed within 3% in two cells.", "at_300_k_w_per_m_k": 0.891, "its_standard_error_over_the_cells": 0.04, "by_cell_at_300_k_w_per_m_k": {"1": 0.905, "2": 0.766, "3": 0.984, "4": 0.845, "5": 1.01, "6": 0.836}, "thermal_diffusivity_at_300_k_mm2_per_s": 0.479, "by_temperature_w_per_m_k": {"100 K": 0.436, "150 K": 0.611, "200 K": 0.735, "250 K": 0.824, "300 K": 0.891, "400 K": 0.982, "500 K": 1.04, "600 K": 1.08}}, "minimum_thermal_conductivity": {"method": "Cahill and Pohl's formula, for comparison, with the speeds of sound from Voigt's averages of VASP's r²SCAN+rVV10 elastic constants. For those a learned potential proposed how the ions follow a strain.", "known_error": "For about 75 oxides and nitrides, the value at 300 K was a median 1.0 times the measured one, and 0.7 to 1.6 for eight in ten. Such cells' Young's moduli average about a fifth under the measured ones, so the speeds are probably a tenth low.", "longitudinal_and_transverse_speeds_km_per_s": [6.13, 3.47], "at_300_k_w_per_m_k": 1.1, "at_high_temperature_w_per_m_k": 1.3}, "thermodynamics": {"method": "Our harmonic sums over the same r²SCAN+rVV10 modes of our DFT code, at constant volume.", "known_error": "They weren't checked against measurements. They leave out anharmonicity, expansion, the glass transition and the configurational entropy.", "heat_capacity_j_per_g_k": {"100 K": 0.265, "150 K": 0.42, "200 K": 0.551, "250 K": 0.662, "300 K": 0.754, "400 K": 0.892, "500 K": 0.985, "600 K": 1.05}, "vibrational_entropy_at_300_k_j_per_k_and_mole_of_atoms": 14.2, "zero_point_energy_mev_per_atom": 102.0}, "vibrations": {"method": "Our sums over the same harmonic r²SCAN+rVV10 modes and Allen–Feldman diffusivities of our DFT code, with the cells pooled. A participation ratio is 1 where all atoms share a mode's energy equally.", "known_error": "They weren't checked against measurements. In four cells of various glasses, VASP's wavenumbers agreed within about 5 cm⁻¹ (root mean square). So small a cell describes the lowest band poorly, and overstates a localised mode's participation ratio.", "columns": ["per cent of the modes", "their mean diffusivity in mm²/s", "per cent of the conductivity at 300 K", "their mean participation ratio at Γ", "per cent of the infrared intensity at Γ, by the Born charges of every cell"], "by_wavenumber_per_cm": {"0 to 100": [5.7, 0.867, 16.8, 0.44, 0.1], "100 to 200": [11.7, 0.7, 27.2, 0.48, 0.6], "200 to 300": [12.7, 0.562, 21.9, 0.45, 2.1], "300 to 400": [13.0, 0.411, 14.8, 0.45, 5.6], "400 to 500": [10.5, 0.303, 7.6, 0.43, 7.8], "500 to 600": [7.2, 0.267, 3.9, 0.34, 5.6], "600 to 700": [7.2, 0.278, 3.3, 0.3, 7.3], "700 to 800": [7.3, 0.219, 2.1, 0.28, 8.0], "800 to 900": [5.2, 0.148, 0.8, 0.17, 10.1], "900 to 1000": [4.2, 0.116, 0.4, 0.11, 10.7], "1000 to 1100": [6.7, 0.185, 0.7, 0.17, 19.5], "1100 to 1200": [5.3, 0.247, 0.6, 0.14, 11.7], "1200 to 1300": [1.5, 0.146, 0.1, 0.07, 2.8], "1300 to 1400": [0.8, 0.085, 0.0, 0.04, 3.0], "1400 to 1500": [0.7, 0.077, 0.0, 0.03, 2.9], "1500 to 1600": [0.4, 0.05, 0.0, 0.02, 1.6], "1600 to 1700": [0.1, 0.03, 0.0, 0.02, 0.3]}}, "dielectric_response": {"method": "Perturbation theory in r²SCAN+rVV10 by our DFT code, on a shifted 2×2×2 mesh, with the ions' part from the harmonic modes at Γ. One soft mode can dominate that part in a cell, so these are medians over every cell.", "known_error": "These weren't themselves checked against measurements. In 356 oxide cells both constants were a median 2% above those of a method in VASP, whose static constant erred by about 25% against measured oxides. That one was 1.6 to 1.8 times too high for five of nine films with much La or Zr, and only 0.4 to 0.6 of the four highest measured constants, those of Nb₂O₅, SrTa₂O₆, LaLuO₃ and a bismuth borate.", "electronic_dielectric_constant": 2.42, "static_dielectric_constant": 5.16, "mean_born_charges_e": {"Al": 2.72, "B": 2.25, "O": -1.68, "Si": 3.26, "Ti": 3.79}}, "run_times": ["r²SCAN+rVV10 relaxation, perturbation theory with a field and Allen–Feldman sums in our DFT code, 6 runs (96 to 104 atoms): 392 to 508 s each on 16 vCPUs (AMD EPYC, Intel Xeon)."]}